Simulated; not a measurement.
{"title": "HBr splitting its H–Br bond, from starts over Zr and O, on hydroxylated monoclinic ZrO₂(-111), with 2.3 terminal OH, 2.3 bridging OH and 2.3 H₂O per nm²", "sort": "an etchant's dissociation", "process": "chemical etching, by neutral molecules or atoms in a vacuum, with no ions, light or solvent", "equation": "the surface + HBr(g) → Br (on 1 Zr) + H (on 1 O)", "notation": "A star marks an atom that is bound to the rest of the solid, a dot a dangling bond, and (g) one molecule or atom in the gas.", "surface": "hydroxylated monoclinic ZrO₂(-111), with 2.3 terminal OH, 2.3 bridging OH and 2.3 H₂O per nm².", "molecules": ["HBr, hydrogen bromide"], "series": [{"series": "A molecule parts over two of the surface's atoms (the proton's relay: none; the surface: hydroxylated monoclinic ZrO₂(-111), with 2.3 terminal OH, 2.3 bridging OH and 2.3 H₂O per nm²; the atoms to which its halves are drawn: Zr and O)", "what_changes": "the etchant", "here": "HBr"}, {"series": "A molecule parts over two of the surface's atoms (the etchant: HBr; the proton's relay: none; the atoms to which its halves are drawn: a cation and O)", "what_changes": "the surface and its site", "here": "hydroxylated monoclinic ZrO₂(-111), with 2.3 terminal OH, 2.3 bridging OH and 2.3 H₂O per nm²; Zr and O"}], "method": {"slab": "The slab was cut from the bulk crystal, with 3 trilayers, of which the lowest is held. Water was partly split on it, at places that were sought with the learned potential PET-MAD and ranked in r²SCAN+rVV10. Its back has the same ending, which is held too. For this record DFT relaxed all but the 54 held atoms of the slab's 144 (Zr₃₆H₂₄O₈₄), in a periodic cell of 11.97 by 12.18 Å at 114° (1.33 nm²) that is 27.5 Å high. The cell's sides and the held atoms' places were set beforehand, with our DFT code, another plane-wave PAW code.", "dft": "Plane-wave PAW DFT in VASP 6.6.1, with a cutoff of 500 eV, the Γ point alone, Gaussian smearing of 0.01 eV and a dipole correction. Each gas is one molecule in a box, at the same cutoff. The PAW datasets are VASP's Br_GW, H_GW, O_GW_new and Zr_sv_GW, whose projectors are applied in real space on slabs. Structures were converged on r²SCAN+rVV10's own forces, to 0.03 eV/Å unless a doubt says otherwise, by our optimiser, in which a learned potential only chooses the next point. Each energy is then a single point from a fresh start, with its total moment held at a whole number. Where a closed shell on a slab had orbitals that polarise easily, or a narrow gap, a start with opposed moments was tried too, and a triplet if that won, if the gap was narrow or, in r²SCAN+rVV10, if one atom had filled and empty levels close together. A molecule with a small gap was tried at other total moments. Other methods began from r²SCAN+rVV10's moments, and on a slab kept an open shell's total. The lowest state is given, and that search can miss a lower one. The values in HSE06-D3(BJ), rev-vdW-DF2 and RPBE are such single points on r²SCAN+rVV10's structures, and not those methods' own minima or saddles. RPBE has no dispersion term, so can put a state that dispersion binds, as it does a large adsorbed molecule, far too high. The values on a finer k-mesh are single points on the same structures. Short launches in RPBE start each run, seed its spins, and print the charges of r²SCAN+rVV10's orbitals, which they then hold still. Their energies and forces, of which VASP can warn, aren't used. HSE06's exact exchange is on VASP's coarser grid (PRECFOCK = Fast), which by an estimate puts about 1% of such cases off by 0.02 to 0.05 eV, or over 10% of a small value.", "search": "Paths were searched with the potential PET-MAD (PET-MAD-S 1.6, learned from r²SCAN without spin), with D3(BJ) added. From 2 choices of reacting atoms it relaxed 128 poses with the bonds half made, tried to climb from 3 of them to saddles, and drove the bonds from 16 other starts, and found 16 paths, repeats included. One of the lowest paths was then tried in DFT. Each saddle has a negative curvature in DFT, and was followed down on both sides. A lower path, or another reaction altogether, may exist. Any barrier between the gas and the path's start wasn't searched for in DFT. Beside those counts, a second search from 23 new starts, with another learned potential, offered DFT no further path.", "zero_point_terms": "They are harmonic, from the vibrations of 12 atoms at and around the reacting bonds, with all the others held. DFT's are from central differences of 0.03 Å, which soften the turning of an X–H, so that a free H₂'s or HF's reads up to about 200i cm⁻¹. "}, "known_errors": ["This sort of step hasn't been checked against measurements. Where 17 saddles from the same search were set against experiments, mostly for small molecules on silicon and metals, r²SCAN+rVV10's energy from the gas was off by 0.38 eV on average (70% of their mean size), and too low in 16. These checks, and any counts of repeated searches, are from calculations in our DFT code, another code. The quickest 26 of 28 steps that were searched afresh in both codes had the same sort of outcome, though in one a search found only a part of the path. Their r²SCAN+rVV10 barriers and other energies differed by a mean 0.018 eV (under 2%), and by at most 0.05 eV but for two reaction energies (0.13 and 0.28 eV), whose searches probably found different products. The other 2 weren't compared.", "In a random 44 steps with a whole barrier, a harder search from another seed moved that by a mean 0.04 eV (3%), and lowered no highest saddle by over 0.05 eV, but in two it found only a barrier 0.3 or 0.5 eV (5 or 48%) higher. Of eight with a partial or stray path, it lowered one by 1.05 eV (75% of those barriers' mean). Of 11 with no barrier, it gave a saddle in one. ", "Energies are electronic ones, extrapolated to no smearing, with no zero-point, thermal or entropy terms and no spin–orbit coupling. They hold for this slab and coverage, and the slab's size wasn't varied for this case."], "reacting_bonds": {"mechanism_searched": "The molecule's Br is drawn towards Zr, but may end elsewhere. Its H is drawn towards O, but may end elsewhere.", "site_and_mechanism": "over two bonded atoms", "bonds_to_break": ["Br145–H146"], "pairs_that_the_search_drew_together": ["Zr115–Br145", "O118–H146"]}, "outcome": "One saddle was found on the path.", "values": [{"quantity": "barrier", "definition": "The energy of the saddle less that of the path's start.", "eV": {"r²SCAN+rVV10": 0.07, "HSE06-D3(BJ)": 0.08, "rev-vdW-DF2": 0.09, "RPBE": 0.11, "r²SCAN+rVV10 on a finer k-mesh": 0.07}, "agreement": "The slab's 3 methods with dispersion span 0.02 eV.", "zero_point_term_to_add_eV": {"r²SCAN+rVV10": -0.01}}, {"quantity": "saddle's energy from the gas", "definition": "The energy of the saddle less that of the reactants apart. It's negative where the saddle lies below the gas's level.", "eV": {"r²SCAN+rVV10": -0.36, "HSE06-D3(BJ)": -0.39, "rev-vdW-DF2": -0.29, "RPBE": 0.25, "r²SCAN+rVV10 on a finer k-mesh": -0.36}, "agreement": "The slab's 3 methods with dispersion agree on the sign, and span 0.10 eV, or 28% of r²SCAN+rVV10's value. RPBE, without dispersion, has the opposite sign to r²SCAN+rVV10.", "zero_point_term_to_add_eV": {"r²SCAN+rVV10": 0.03}}, {"quantity": "reverse barrier", "definition": "The energy of the saddle less that of the path's end.", "eV": {"r²SCAN+rVV10": 1.3, "HSE06-D3(BJ)": 1.45, "rev-vdW-DF2": 1.12, "RPBE": 1.01, "r²SCAN+rVV10 on a finer k-mesh": 1.3}, "agreement": "The slab's 3 methods with dispersion span 0.33 eV, or 25% of r²SCAN+rVV10's value.", "zero_point_term_to_add_eV": {"r²SCAN+rVV10": -0.12}}, {"quantity": "largest rise", "definition": "Each method's own largest rise from one state to a later one, between the reactants and the products, among the states that it calculated. In r²SCAN+rVV10 it's from the path's start to the saddle.", "eV": {"r²SCAN+rVV10": 0.07, "HSE06-D3(BJ)": 0.08, "rev-vdW-DF2": 0.09, "RPBE": 0.25, "r²SCAN+rVV10 on a finer k-mesh": 0.07}, "agreement": "The slab's 3 methods with dispersion span 0.02 eV.", "zero_point_term_to_add_eV": {"r²SCAN+rVV10": -0.01}}, {"quantity": "adsorption energy", "definition": "The energy of the path's start less that of the reactants apart. It's negative where the gas binds, before it reacts. Only places near the reacting sites were searched.", "eV": {"r²SCAN+rVV10": -0.43, "HSE06-D3(BJ)": -0.47, "rev-vdW-DF2": -0.37, "RPBE": 0.14, "r²SCAN+rVV10 on a finer k-mesh": -0.43}, "agreement": "The slab's 3 methods with dispersion agree on the sign, and span 0.10 eV, or 23% of r²SCAN+rVV10's value. RPBE, without dispersion, has the opposite sign to r²SCAN+rVV10.", "zero_point_term_to_add_eV": {"r²SCAN+rVV10": 0.04}}, {"quantity": "reaction energy", "definition": "The energy of the path's end less that of the reactants apart. It's negative where the step releases energy. The product is the minimum in which this path ends, and may not be the lowest.", "eV": {"r²SCAN+rVV10": -1.66, "HSE06-D3(BJ)": -1.84, "rev-vdW-DF2": -1.4, "RPBE": -0.76, "r²SCAN+rVV10 on a finer k-mesh": -1.65}, "agreement": "The slab's 3 methods with dispersion agree on the sign, and span 0.44 eV, or 27% of r²SCAN+rVV10's value. RPBE, without dispersion, has the same sign as r²SCAN+rVV10.", "zero_point_term_to_add_eV": {"r²SCAN+rVV10": 0.15}}, {"quantity": "reaction energy to the lowest product found", "definition": "The energy of the same bond's splitting, to the lowest product of a separate search over sites and conformers, which a learned potential proposed and DFT relaxed. No path to that product was calculated. This case's series take this value. Its route or site: over two bonded atoms. In it Zr115 is bonded to O110, O91, O121, O94, O125, O118 and Br145; O118 is bonded to H146, Zr112, Zr103 and Zr115; Br145 is bonded to Zr115; H146 is bonded to O118.", "eV": {"r²SCAN+rVV10": -1.71, "HSE06-D3(BJ)": -1.89, "rev-vdW-DF2": -1.46, "RPBE": -0.82, "r²SCAN+rVV10 on a finer k-mesh": -1.71}, "agreement": "The slab's 3 methods with dispersion agree on the sign, and span 0.43 eV, or 25% of r²SCAN+rVV10's value. RPBE, without dispersion, has the same sign as r²SCAN+rVV10."}], "rate_constants": {"about": "log₁₀ of rates in s⁻¹ over one saddle at one site, by harmonic transition-state theory. Each takes its method's energies, and r²SCAN+rVV10's quantum vibrations of the atoms that the zero-point terms cover, with those under 50 cm⁻¹ raised to that. The spread is that of the methods with dispersion. It isn't the whole error, since tunnelling, other paths, anharmonic motion and the other atoms' entropy are left out. None is given where a barrier is too low for the theory, or from a molecule that the method binds by under 3kT. They haven't been checked against measurements, and aren't rates of growth or etching.", "tables": [{"of": "From the path's start over the saddle. The molecule can desorb instead, so this doesn't rank gases by how readily they react.", "rates": [{"celsius": 25, "log10_per_second": {"r²SCAN+rVV10": 11.7, "HSE06-D3(BJ)": 11.5, "rev-vdW-DF2": 11.4, "RPBE": null}, "spread_in_decades": 0.3}, {"celsius": 250, "log10_per_second": {"r²SCAN+rVV10": 12.1, "HSE06-D3(BJ)": 12.1, "rev-vdW-DF2": 12.0, "RPBE": null}, "spread_in_decades": 0.1}, {"celsius": 600, "log10_per_second": {"r²SCAN+rVV10": null, "HSE06-D3(BJ)": 12.3, "rev-vdW-DF2": 12.3, "RPBE": null}}]}, {"of": "Backwards from the path's end over the saddle.", "rates": [{"celsius": 25, "log10_per_second": {"r²SCAN+rVV10": -6.8, "HSE06-D3(BJ)": -9.3, "rev-vdW-DF2": -3.8, "RPBE": -2.0}, "spread_in_decades": 5.5}, {"celsius": 250, "log10_per_second": {"r²SCAN+rVV10": 2.0, "HSE06-D3(BJ)": 0.5, "rev-vdW-DF2": 3.7, "RPBE": 4.7}, "spread_in_decades": 3.2}, {"celsius": 600, "log10_per_second": {"r²SCAN+rVV10": 6.7, "HSE06-D3(BJ)": 5.8, "rev-vdW-DF2": 7.7, "RPBE": 8.3}, "spread_in_decades": 1.9}]}]}, "notes": ["In the potential, 16 of the 16 paths that were found reached the product with no saddle."], "states": {"about": "All of these are r²SCAN+rVV10's, unless a key names another method. An atom's number is its place in the cell, and a bonded neighbour is any atom within about 1.3 times the sum of the covalent radii, which at a saddle can be a mere contact. Energies count from the surface before the step, with any arriving gas far away. An imaginary wavenumber is from DFT's curvature along a direction that the optimiser's model gave, so its size is roughly a lower limit. Stiff vibrations are the harmonic ones above 1300 cm⁻¹, of the atoms around the reacting bonds alone. A slab's gap and edges are those of the whole thin slab at its k-points, surface states and underside included, so they aren't the material's own. Where a molecule has no bound empty level, its LUMO is a state of its box. The dipole is the whole cell's, and is positive where its positive end is on top. Bader's charges are from VASP's smooth valence density, in basins that critic2 found, and in tests lay up to 0.23 e from those of our DFT code (about 6% of Si's, and 10% of H's). ", "in_order": [{"state": "the surface before the step", "is": "a minimum", "stiff_vibrations_per_cm": [3546], "bonded_neighbours_Å": {"Zr115": "O91 2.00, O110 2.06, O94 2.13, O118 2.17, O125 2.18, O121 2.19", "O118": "Zr115 2.17, Zr103 2.19, Zr112 2.19"}, "bader_charges_e": {"Zr115": 2.67, "O118": -1.35}, "gap_eV": {"r²SCAN+rVV10": 4.48, "HSE06-D3(BJ)": 5.58}, "band_edges_from_the_vacuum_eV": {"r²SCAN+rVV10": {"highest_filled": -6.65, "lowest_empty": -2.17}, "HSE06-D3(BJ)": {"highest_filled": -7.37, "lowest_empty": -1.79}}, "dipole_e_Å": -0.01}, {"state": "the arriving gas", "is": "a molecule of HBr", "lengths_Å": {"Br145–H146": 1.42}, "stiff_vibrations_per_cm": [2650], "bonded_neighbours_Å": {"Br145": "H146 1.42", "H146": "Br145 1.42"}, "bader_charges_e": {"Br145": -0.13, "H146": 0.13}, "homo_lumo_gap_eV": {"r²SCAN+rVV10": 6.77, "HSE06-D3(BJ)": 7.31}}, {"state": "the path's start", "is": "a minimum", "energy_eV": -0.43, "lengths_Å": {"Br145–H146": 1.43, "Zr115–Br145": 3.12, "O118–H146": 3.63}, "stiff_vibrations_per_cm": [2594, 3569], "bonded_neighbours_Å": {"Zr115": "O91 2.02, O110 2.05, O94 2.14, O118 2.18, O125 2.21, O121 2.22, Br145 3.12", "O118": "Zr112 2.17, Zr115 2.18, Zr103 2.18", "Br145": "H146 1.43, Zr115 3.12", "H146": "Br145 1.43"}, "bader_charges_e": {"Zr115": 2.66, "O118": -1.35, "Br145": -0.09, "H146": 0.13, "sum over the atoms from the gas": 0.04}, "gap_eV": {"r²SCAN+rVV10": 4.47, "HSE06-D3(BJ)": 5.57}, "dipole_e_Å": 0.15}, {"state": "the saddle", "is": "a saddle", "energy_eV": -0.36, "lengths_Å": {"Br145–H146": 1.43, "Zr115–Br145": 3.2, "O118–H146": 2.36}, "imaginary_wavenumber_per_cm": 275, "stiff_vibrations_per_cm": [2512, 3577], "bonded_neighbours_Å": {"Zr115": "O91 2.02, O110 2.05, O94 2.14, O121 2.20, O125 2.20, O118 2.21, Br145 3.20", "O118": "Zr112 2.18, Zr103 2.19, Zr115 2.21", "Br145": "H146 1.43, Zr115 3.20", "H146": "Br145 1.43"}, "bader_charges_e": {"Zr115": 2.66, "O118": -1.35, "Br145": -0.15, "H146": 0.17, "sum over the atoms from the gas": 0.03}, "gap_eV": {"r²SCAN+rVV10": 4.46, "HSE06-D3(BJ)": 5.57}, "dipole_e_Å": 0.03}, {"state": "the path's end", "is": "a minimum", "energy_eV": -1.66, "lengths_Å": {"Br145–H146": 2.3, "Zr115–Br145": 2.79, "O118–H146": 0.98}, "stiff_vibrations_per_cm": [3494, 3817], "bonded_neighbours_Å": {"Zr115": "O110 2.00, O91 2.09, O121 2.15, O94 2.17, O125 2.19, O118 2.40, Br145 2.79", "O118": "H146 0.98, Zr112 2.24, Zr103 2.32, Zr115 2.40", "Br145": "Zr115 2.79", "H146": "O118 0.98"}, "bader_charges_e": {"Zr115": 2.64, "O118": -1.39, "Br145": -0.69, "H146": 0.64, "sum over the atoms from the gas": -0.05}, "gap_eV": {"r²SCAN+rVV10": 4.13, "HSE06-D3(BJ)": 5.04}, "dipole_e_Å": -0.27}]}, "structures": {"about": "Positions in Å of the reacting groups and the atoms that hold them, with the vacuum along +z. The minima and saddles are r²SCAN+rVV10's. The slab is periodic in its plane, so two bonded atoms may be printed a cell apart.", "the path's start": "O91 6.07 6.40 13.71; O94 3.27 7.32 14.02; Zr103 2.02 5.72 14.86; O110 6.33 8.87 14.98; Zr112 4.51 3.29 15.03; Zr115 5.04 7.28 15.21; O118 4.07 5.36 15.53; O121 3.92 9.13 15.68; O125 6.76 6.39 16.27; Br145 4.38 7.68 18.23; H146 4.92 6.52 18.87", "the saddle": "O91 6.05 6.39 13.71; O94 3.26 7.30 14.02; Zr103 2.02 5.72 14.87; O110 6.33 8.87 14.96; Zr112 4.51 3.29 15.03; Zr115 5.04 7.29 15.20; O118 4.06 5.36 15.58; O121 3.93 9.13 15.66; O125 6.76 6.39 16.25; Br145 4.38 7.22 18.34; H146 4.48 5.88 17.84", "the path's end": "O91 6.04 6.39 13.77; O94 3.30 7.27 14.10; Zr103 1.96 5.74 14.87; O110 6.36 8.93 15.03; Zr112 4.56 3.18 15.00; Zr115 5.09 7.42 15.32; O118 4.09 5.27 15.66; O121 3.94 9.21 15.63; O125 6.82 6.40 16.20; Br145 4.42 7.18 18.02; H146 4.13 5.37 16.63"}, "run_times": ["search for the step's paths with the learned potential PET-MAD and D3(BJ) (146 atoms): 1,092 s on 16 vCPUs (AMD EPYC).", "starts for a second search with the learned potential PET-MAD and D3(BJ) (146 atoms): 315 s on 8 vCPUs (AMD EPYC).", "searches for saddles and their ends with a learned potential, and not DFT (146 atoms): 8 s on one shared H100.", "r²SCAN+rVV10 relaxation in VASP, with the learned potential PET-MAD choosing the steps, 4 runs (144 to 146 atoms): 602 to 705 s each on 32 vCPUs (AMD EPYC, Intel Xeon).", "r²SCAN+rVV10 single point in VASP, after a rough start in RPBE, 12 runs (144 to 146 atoms): 393 to 1,342 s each on 32 vCPUs (AMD EPYC, Intel Xeon).", "r²SCAN+rVV10 relaxation of a molecule in VASP, with the learned potential PET-MAD choosing the steps (2 atoms): 61 s on 8 vCPUs (AMD EPYC).", "r²SCAN+rVV10 single point of a molecule in VASP, after a rough start in RPBE, 2 runs (2 atoms): 43 to 95 s each on 8 vCPUs (AMD EPYC, Intel Xeon).", "r²SCAN+rVV10 search for saddles and their ends in VASP, with the learned potential PET-MAD choosing the steps (146 atoms): 5,370 s on 32 vCPUs (AMD EPYC).", "search for the lowest product with the learned potential PET-MAD and D3(BJ) (146 atoms): 749 s on 16 vCPUs (AMD EPYC).", "rev-vdW-DF2 single point in VASP, after a rough start in RPBE, 5 runs (144 to 146 atoms): 306 to 883 s each on 16 vCPUs (AMD EPYC, Intel Xeon).", "RPBE single point in VASP, after a rough start in RPBE, 5 runs (144 to 146 atoms): 275 to 863 s each on 16 vCPUs (AMD EPYC, Intel Xeon).", "HSE06-D3(BJ) single point in VASP, after a rough start in RPBE, 5 runs (144 to 146 atoms): 1,057 to 1,471 s each on 32 vCPUs (AMD EPYC, Intel Xeon).", "rev-vdW-DF2 single point of a molecule in VASP, after a rough start in RPBE (2 atoms): 32 s on 8 vCPUs (AMD EPYC).", "RPBE single point of a molecule in VASP, after a rough start in RPBE (2 atoms): 15 s on 8 vCPUs (AMD EPYC).", "HSE06-D3(BJ) single point of a molecule in VASP, after a rough start in RPBE (2 atoms): 23 s on 8 vCPUs (AMD EPYC).", "r²SCAN+rVV10 force constants by finite differences in VASP, 4 runs (144 to 146 atoms): 11,675 to 20,405 s each on 32 vCPUs (AMD EPYC, Intel Xeon).", "r²SCAN+rVV10 force constants by finite differences in VASP (2 atoms): 238 s on 8 vCPUs (AMD EPYC)."]}